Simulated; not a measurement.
{"formula": "Ga2O3", "crystal": "β-Ga2O3", "space_group": "C2/m", "property": "how much a point defect lowers the lattice thermal conductivity", "of": {"defect": "Zn on Ga's site", "site": "4i (0.0907, 0, 0.295)", "charge": -1, "unpaired_electrons": 0, "guest's_distance_from_that_site_in_r²SCAN_Å": 0.01, "masses_amu": {"Zn": 65.4, "Ga": 69.7}, "1e20_per_cm3_as_percent_of_the_atoms": 0.11}, "series": ["Defects on Ga's site in β-Ga2O3, at a charge of −1, as scatterers of heat", "Zn on Ga's site in β-Ga2O3, at each charge, as a scatterer of heat", "Zn on Ga's site in different crystals, at a charge of −1, as a scatterer of heat"], "method": {"programs": "VASP 6.6.1 for the forces, phono3py 4.13 for three-phonon scattering and the Boltzmann equation, FourPhonon 1.3 for four-phonon scattering, and our own scripts for the sum over the three lowest branches, isotope scattering (by Tamura's formula), relaxations, force constants and T-matrix", "steps": ["The defect's spin and starting structure were taken from a separate search of ours in VASP, among several structures. By that search's energies in r²SCAN, set against HSE06's band edges, this is its stable charge for Fermi levels from 1.47 to 4.2 eV above the valence-band top, in a gap of 4.2 eV.", "It was relaxed in r²SCAN in supercells of 90 and 160 sites, and from r²SCAN's structure in HSE06 and in PBEsol in 90, each at that method's own lattice constants, in a uniform background charge. Its distances and stretching constants are given for the large supercell in r²SCAN, and for the small one in the other two.", "In each of those, force constants were calculated for the guest and its first neighbours, and for any far-moved or spin-bearing atoms and their neighbours, by moves of ±0.02 Å, with symmetry used for equivalent atoms. In r²SCAN's small supercell that was done for the nearest 15 atoms, out to about the second neighbours, and every method takes the outer ones' part from there. HSE06 and PBEsol take the change from the small supercell to the large one from r²SCAN. Further out, to about 9 Å, the change in the force constants comes from the defect's strain and the pure crystal's third-order constants.", "Each phonon's rate of scattering is the T-matrix's, which holds to all orders for one defect in an endless crystal (after Mingo and others, 2010). It's averaged over the defect's orientations, multiplied by the concentration, and added to the phonon's other rates. A rate that is given for a frequency is a weighted mean over the phonons within about 12% of it, each scaled to it as the fourth power (or within about 20% and as the square, for the pure crystal's). So near a sharp resonance it can be far from the rate at that very frequency. Mass and bonds interfere, so their separate parts don't add up to the whole. A resonance here is a frequency at which one scattering channel's phase shift rises through an odd multiple of π/2, where that channel scatters as strongly as it can. It may be sharp or very broad, and is counted only if the shift goes on by at least 0.1π before it falls back. The shifts are found with the crystal's spectrum smoothed over about 0.2% of its highest frequency, so a resonance that needs a sharper feature of that spectrum, such as a flat band's edge, isn't counted. In 200 tests on coarser grids of frequencies and wavevectors, 96% gave the same result within 3%. In the others the lowest resonance moved by up to 60%, or was found on only one grid.", "The pure crystal was relaxed in each method, at 0 K and with no thermal expansion. HSE06's was relaxed in r²SCAN with the hybrid's change in the forces and stress added, as found in a supercell of 90 atoms.", "Its harmonic force constants come from moving each atom by ±0.02 Å, in r²SCAN in a supercell of 160 atoms. HSE06's and PBEsol's are those, plus the method's own difference from r²SCAN in 90 atoms. Each supercell has one k-point, away from Γ, and a cutoff of 420 eV. The dipoles' long-range part has VASP's Born charges in PBEsol, and the electronic permittivity in r²SCAN from our DFT code. It's multiplied by 1.05 in HSE06 and 0.91 in PBEsol, as fitted to their distant force constants.", "Its third- and fourth-order constants were fitted to the forces in small, randomly shaken supercells, in r²SCAN and in PBEsol. HSE06 has no fit of its own. It takes r²SCAN's, with the third order multiplied by 0.99, the ratio of the two methods' cubic forces in one shaken supercell.", "The conductivity is the lattice's alone, with three-phonon, four-phonon and natural isotope scattering, and is a mean over directions unless one is named. Relaxation times were summed over a mesh of 2,990 wavevectors, except in the three lowest branches, which our own script summed over 6,000 distinct ones that crowd towards Γ. There the three- and four-phonon rates are interpolated, with the three-phonon ones near Γ calculated on meshes two and four times as fine. For longer waves than were calculated, both are taken to fall as the square of the frequency. What the full solution of the Boltzmann equation adds to the relaxation times' result was taken from a mesh of 126 wavevectors, and the tunnelling between branches was added."], "known_error": "This method missed our pass mark against measurements at 300 K. For 11 impurities that give few free carriers, r²SCAN's added thermal resistivity is typically off by a factor of 1.6, either way, where the mark was 1.5. The worst three are off by 2.5 to 3, and the conductivity itself typically by 22%. Of 21 pairs of their samples that differ clearly, 15 are in the right order. A twelfth impurity gave no result. No oxide is in that check. It's much worse for dopants that give free carriers. For five in Si, 3C-SiC and GaN, the measured added resistivity is typically four times r²SCAN's, and can be far more, probably because the carriers' own scattering is left out. So these values aren't those of a crystal with that many free carriers. The change in the force constants is cut off beyond the nearest atoms, in every method alike. Against r²SCAN's own forces for a frozen sound wave, on ten dopants, that put the bonds' part of the scattering off by about 10% in the middle of the acoustic band, and by a typical factor of 1.5 (2.7 at worst) at the lowest frequencies tested, either way. Against published calculations of 12 defects, r²SCAN's added resistivity is within 40% for nine. For three shallow dopants it's about two to four times smaller than theirs, which we haven't explained."}, "results": {"r²SCAN": {"mean_conductivity_at_300_K_without_free_carriers_W_per_m_K": {"pure": 19.0, "1e17 per cm³": 19.0, "1e18 per cm³": 19.0, "1e19 per cm³": 18.9, "1e20 per cm³": 18.1, "1e21 per cm³": 13.8}, "defects_per_cm3_that_lower_it_by": {"a tenth": 2.2e+20, "half": "over 1e21"}, "with_1e20_defects_per_cm3": {"fall_at_300_K_percent": 5.1, "added_thermal_resistivity_at_300_K_m_K_per_kW": 2.8, "conductivity_at_300_K_with_part_of_the_scattering_W_per_m_K": {"the change of mass alone": 19.0, "the change of the bonds alone": 17.9}, "other_conductivities_W_per_m_K": {"along a, at 300 K": {"pure": 14.1, "with_defects": 13.5}, "along b, at 300 K": {"pure": 24.5, "with_defects": 23.0}, "across a and b, at 300 K": {"pure": 18.6, "with_defects": 17.6}, "at 200 K": {"pure": 32.5, "with_defects": 29.7}, "at 400 K": {"pure": 13.6, "with_defects": 13.1}, "at 600 K": {"pure": 8.71, "with_defects": 8.52}, "with boundaries that limit free paths to 20 nm, at 300 K": {"pure": 6.17, "with_defects": 5.87}, "with boundaries that limit free paths to 100 nm, at 300 K": {"pure": 10.2, "with_defects": 9.58}, "with boundaries that limit free paths to 1000 nm, at 300 K": {"pure": 15.0, "with_defects": 14.1}}, "below_which_half_of_the_heat_is_carried_by_relaxation_times_at_300_K": {"frequency_THz": {"pure": 2.3}, "free_path_nm": {"pure": 79}}, "mean_scattering_rates_of_phonons_at_300_K_per_ns": {"1 THz": {"by_the_defects": 0.084, "by_their_mass_alone": 0.00031, "by_their_bonds_alone": 0.086, "in_the_pure_crystal": 16}, "1.5 THz": {"by_the_defects": 0.37, "by_their_mass_alone": 0.0017, "by_their_bonds_alone": 0.39, "in_the_pure_crystal": 36}, "2 THz": {"by_the_defects": 1.5, "by_their_mass_alone": 0.0065, "by_their_bonds_alone": 1.6, "in_the_pure_crystal": 63}, "3 THz": {"by_the_defects": 8.4, "by_their_mass_alone": 0.043, "by_their_bonds_alone": 11, "in_the_pure_crystal": 130}, "4 THz": {"by_the_defects": 25, "by_their_mass_alone": 0.31, "by_their_bonds_alone": 29, "in_the_pure_crystal": 210}, "6 THz": {"by_the_defects": 48, "by_their_mass_alone": 0.46, "by_their_bonds_alone": 50, "in_the_pure_crystal": 320}}}, "lowest_resonance": {"frequency_THz": 5.8}, "the_guest's_neighbours": [{"to": "3 O", "distance_Å": 1.92, "stretching_constant_eV_per_Å2": 8.4}, {"to": "1 O", "distance_Å": 1.96, "stretching_constant_eV_per_Å2": 6.1}], "Ga's_neighbours_in_the_pure_crystal": [{"to": "3 O", "distance_Å": 1.84, "stretching_constant_eV_per_Å2": 13.2}, {"to": "1 O", "distance_Å": 1.87, "stretching_constant_eV_per_Å2": 10.5}], "principal_stiffnesses_against_moving_that_atom_alone_eV_per_Å2": {"Zn": [10.9, 14.5, 15.8], "Ga in the pure crystal": [19.5, 24.7, 26.8]}}, "HSE06": {"mean_conductivity_at_300_K_without_free_carriers_W_per_m_K": {"pure": 16.4, "1e17 per cm³": 16.4, "1e18 per cm³": 16.4, "1e19 per cm³": 16.4, "1e20 per cm³": 15.7, "1e21 per cm³": 12.3}, "defects_per_cm3_that_lower_it_by": {"a tenth": 2.6e+20, "half": "over 1e21"}, "with_1e20_defects_per_cm3": {"fall_at_300_K_percent": 4.4, "added_thermal_resistivity_at_300_K_m_K_per_kW": 2.8, "conductivity_at_300_K_with_part_of_the_scattering_W_per_m_K": {"the change of mass alone": 16.4, "the change of the bonds alone": 15.6}, "other_conductivities_W_per_m_K": {"along a, at 300 K": {"pure": 12.1, "with_defects": 11.7}, "along b, at 300 K": {"pure": 20.9, "with_defects": 19.8}, "across a and b, at 300 K": {"pure": 16.3, "with_defects": 15.6}, "at 200 K": {"pure": 27.7, "with_defects": 25.6}, "at 400 K": {"pure": 11.8, "with_defects": 11.4}, "at 600 K": {"pure": 7.61, "with_defects": 7.47}, "with boundaries that limit free paths to 20 nm, at 300 K": {"pure": 5.65, "with_defects": 5.4}, "with boundaries that limit free paths to 100 nm, at 300 K": {"pure": 9.04, "with_defects": 8.56}, "with boundaries that limit free paths to 1000 nm, at 300 K": {"pure": 13.1, "with_defects": 12.4}}, "below_which_half_of_the_heat_is_carried_by_relaxation_times_at_300_K": {"frequency_THz": {"pure": 2.2}, "free_path_nm": {"pure": 74}}, "mean_scattering_rates_of_phonons_at_300_K_per_ns": {"1 THz": {"by_the_defects": 0.084, "by_their_mass_alone": 0.0003, "by_their_bonds_alone": 0.086, "in_the_pure_crystal": 21}, "1.5 THz": {"by_the_defects": 0.37, "by_their_mass_alone": 0.0016, "by_their_bonds_alone": 0.39, "in_the_pure_crystal": 47}, "2 THz": {"by_the_defects": 1.6, "by_their_mass_alone": 0.0065, "by_their_bonds_alone": 1.8, "in_the_pure_crystal": 82}, "3 THz": {"by_the_defects": 8.9, "by_their_mass_alone": 0.037, "by_their_bonds_alone": 11, "in_the_pure_crystal": 160}, "4 THz": {"by_the_defects": 27, "by_their_mass_alone": 0.24, "by_their_bonds_alone": 31, "in_the_pure_crystal": 280}, "6 THz": {"by_the_defects": 45, "by_their_mass_alone": 0.5, "by_their_bonds_alone": 47, "in_the_pure_crystal": 380}}}, "lowest_resonance": {"frequency_THz": 6.1}, "the_guest's_neighbours": [{"to": "3 O", "distance_Å": 1.93, "stretching_constant_eV_per_Å2": 8.2}, {"to": "1 O", "distance_Å": 1.97, "stretching_constant_eV_per_Å2": 5.9}], "Ga's_neighbours_in_the_pure_crystal": [{"to": "3 O", "distance_Å": 1.84, "stretching_constant_eV_per_Å2": 12.8}, {"to": "1 O", "distance_Å": 1.87, "stretching_constant_eV_per_Å2": 9.9}], "principal_stiffnesses_against_moving_that_atom_alone_eV_per_Å2": {"Zn": [10.9, 14.2, 16.0], "Ga in the pure crystal": [19.4, 24.2, 26.8]}}, "PBEsol": {"mean_conductivity_at_300_K_without_free_carriers_W_per_m_K": {"pure": 17.2, "1e17 per cm³": 17.2, "1e18 per cm³": 17.2, "1e19 per cm³": 17.1, "1e20 per cm³": 16.4, "1e21 per cm³": 12.5}, "defects_per_cm3_that_lower_it_by": {"a tenth": 2.3e+20, "half": "over 1e21"}, "with_1e20_defects_per_cm3": {"fall_at_300_K_percent": 4.9, "added_thermal_resistivity_at_300_K_m_K_per_kW": 3.0, "conductivity_at_300_K_with_part_of_the_scattering_W_per_m_K": {"the change of mass alone": 17.2, "the change of the bonds alone": 16.3}, "other_conductivities_W_per_m_K": {"along a, at 300 K": {"pure": 12.5, "with_defects": 12.0}, "along b, at 300 K": {"pure": 22.4, "with_defects": 21.2}, "across a and b, at 300 K": {"pure": 16.8, "with_defects": 15.9}, "at 200 K": {"pure": 29.1, "with_defects": 26.7}, "at 400 K": {"pure": 12.3, "with_defects": 11.9}, "at 600 K": {"pure": 7.93, "with_defects": 7.76}, "with boundaries that limit free paths to 20 nm, at 300 K": {"pure": 5.83, "with_defects": 5.56}, "with boundaries that limit free paths to 100 nm, at 300 K": {"pure": 9.48, "with_defects": 8.94}, "with boundaries that limit free paths to 1000 nm, at 300 K": {"pure": 13.8, "with_defects": 13.0}}, "below_which_half_of_the_heat_is_carried_by_relaxation_times_at_300_K": {"frequency_THz": {"pure": 2.2}, "free_path_nm": {"pure": 72}}, "mean_scattering_rates_of_phonons_at_300_K_per_ns": {"1 THz": {"by_the_defects": 0.11, "by_their_mass_alone": 0.00036, "by_their_bonds_alone": 0.11, "in_the_pure_crystal": 18}, "1.5 THz": {"by_the_defects": 0.48, "by_their_mass_alone": 0.0019, "by_their_bonds_alone": 0.51, "in_the_pure_crystal": 40}, "2 THz": {"by_the_defects": 2.1, "by_their_mass_alone": 0.0081, "by_their_bonds_alone": 2.4, "in_the_pure_crystal": 70}, "3 THz": {"by_the_defects": 10, "by_their_mass_alone": 0.064, "by_their_bonds_alone": 14, "in_the_pure_crystal": 140}, "4 THz": {"by_the_defects": 22, "by_their_mass_alone": 0.35, "by_their_bonds_alone": 26, "in_the_pure_crystal": 230}, "6 THz": {"by_the_defects": 41, "by_their_mass_alone": 0.38, "by_their_bonds_alone": 42, "in_the_pure_crystal": 350}}}, "lowest_resonance": {"frequency_THz": 5.4}, "the_guest's_neighbours": [{"to": "3 O", "distance_Å": 1.92, "stretching_constant_eV_per_Å2": 8.1}, {"to": "1 O", "distance_Å": 1.96, "stretching_constant_eV_per_Å2": 5.9}], "Ga's_neighbours_in_the_pure_crystal": [{"to": "3 O", "distance_Å": 1.84, "stretching_constant_eV_per_Å2": 12.2}, {"to": "1 O", "distance_Å": 1.87, "stretching_constant_eV_per_Å2": 9.6}], "principal_stiffnesses_against_moving_that_atom_alone_eV_per_Å2": {"Zn": [10.4, 13.6, 15.1], "Ga in the pure crystal": [18.0, 22.8, 25.0]}}}, "agreement": "At 300 K, 1e20 of these defects per cm³ lower the mean conductivity by 5.1% in r²SCAN, 4.4% in HSE06 and 4.9% in PBEsol. So the methods agree closely on the added resistivity, whose largest value is 1.06 times the smallest. Beside that of the Ga that it replaces, the guest's mean stiffness is 42% lower in r²SCAN, 42% lower in HSE06 and 41% lower in PBEsol. In every method the change of the bonds alone scatters more than that of mass. The lowest resonance is at 5.8 THz in r²SCAN, 6.1 THz in HSE06 and 5.4 THz in PBEsol.", "structure": {"host": {"cell_in_Å": {"r²SCAN": {"a": 12.276, "b": 3.047, "c": 5.822, "β": 103.8}, "HSE06": {"a": 12.285, "b": 3.042, "c": 5.807, "β": 103.736}, "PBEsol": {"a": 12.273, "b": 3.049, "c": 5.811, "β": 103.733}}, "sites_in_r²SCAN": [["Ga", "4i", 0.0907, 0.0, 0.295], ["Ga", "4i", 0.3412, 0.0, 0.1853], ["O", "4i", 0.1647, 0.0, 0.6094], ["O", "4i", 0.1733, 0.0, 0.0629], ["O", "4i", 0.4963, 0.0, 0.7561]], "starting_structure": "a measured one from the Crystallography Open Database"}, "the_guest's_place_in_r²SCAN_as_fractions_of_the_cell": [0.091, 0.0, 0.295], "nearby_atoms_in_r²SCAN_in_Å_from_the_guest_with_x_along_a_and_y_in_the_plane_of_a_and_b": [["Zn", 0.0, 0.0, 0.0], ["O", 0.5, 0.0, 1.85], ["O", -1.06, -1.58, -0.31], ["O", -1.06, 1.58, -0.31], ["O", 1.38, 0.0, -1.39], ["Ga", -0.03, 3.03, 0.0], ["Ga", -0.03, -3.03, 0.0], ["Ga", 3.2, 0.0, -0.63], ["Ga", 0.11, -1.51, 2.93], ["Ga", 0.11, 1.51, 2.93], ["O", 2.88, -1.53, 0.54], ["O", 2.88, 1.53, 0.54], ["Ga", -2.91, 1.53, -0.61], ["Ga", -2.91, -1.53, -0.61], ["O", -3.32, 0.0, 0.54]]}, "notes": {"on all the methods": ["These values are for this defect alone, spread at random, with no clusters or precipitates. The higher concentrations may be far more than the crystal can dissolve.", "A charged defect comes with free carriers or with other defects that balance its charge, and their own scattering is left out, as is any heat that carriers conduct. For a shallow dopant, the free carriers can scatter more than the dopant does.", "The charge's pull on the ions is included only within the supercell. In 16 tests in r²SCAN, carrying it on to 11 Å by Coulomb's law typically raised the added resistivity by about 10% (from −4 to +21%), so it's probably a little low here, unless other charges screen that pull. The rates at the lowest frequencies typically rose by half, and at most nearly threefold, while some others fell. In 56 more tests it moved the lowest resonance by over 10% in about a tenth, and at most by a factor of two.", "Spin–orbit coupling is left out.", "In r²SCAN, the added resistivity at 1e20 per cm³ changes by 3.1% without the finest mesh of wavevectors, by relaxation times, and by 0.47% if the second neighbours' own force constants come from the strain alone.", "One of the pure crystal's shear moduli can be found from its long waves in two ways, which elasticity requires to agree. As speeds of sound, they differ by 8% in r²SCAN, probably from errors in the supercell's most distant force constants. ", "The pure crystal's own force constants and scattering rates were calculated once beforehand, in 1,291 core-hours, which the runs below leave out.", "VASP prints its BRMIX warning once in a charged cell's first, rough run, since that starts from neutral atoms' density. That one is harmless."]}, "run_times": ["r²SCAN relaxation in VASP, 2 runs (90 atoms): 378 to 2,186 s each on 16 vCPUs (AMD EPYC).", "r²SCAN force constants in VASP, 5 runs (90 atoms): 2,005 to 2,660 s each on 16 vCPUs (AMD EPYC, Intel Xeon).", "the change in the force constants, and the supercell's stability, 4 runs: 1 to 3 s each on 4 vCPUs (AMD EPYC, Intel Xeon).", "r²SCAN relaxation in VASP (160 atoms): 4,147 s on 32 vCPUs (Intel Xeon).", "r²SCAN force constants in VASP, 4 runs (160 atoms): 1,858 to 3,355 s each on 32 vCPUs (AMD EPYC, Intel Xeon).", "the T-matrix, and the Boltzmann equation in phono3py, 3 runs: 158 to 168 s each on 16 vCPUs (AMD EPYC).", "the scattering's phase shifts, for any resonances, 3 runs: 83 to 94 s each on 16 vCPUs (AMD EPYC).", "HSE06 relaxation in VASP (90 atoms): 1,515 s on 32 vCPUs (AMD EPYC).", "HSE06 force constants in VASP, 4 runs (90 atoms): 2,353 to 3,087 s each on 32 vCPUs (AMD EPYC, Intel Xeon).", "PBEsol relaxation in VASP (90 atoms): 191 s on 16 vCPUs (Intel Xeon).", "PBEsol force constants in VASP (90 atoms): 1,226 s on 16 vCPUs (Intel Xeon)."]}